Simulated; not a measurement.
{"formula": "Ca2InIrO6", "space_group": "P2_1/c", "property": "orbital make-up of the electronic states", "method": {"name": "r²SCAN, with Löwdin's projections of the states", "program": "our DFT code", "known_error": "In our tests on 61 crystals, our DFT code and VASP agreed within 0.05 eV on a centre and 1 point on a share nine times in ten, but another choice of orbitals often changes a share by 10 to 60% of itself, and typically moves a centre by 0.1 eV, or by 0.3 for an early metal's d and 0.7 for a metal's p."}, "notes": ["Our DFT code projects the states on free atoms' orbitals, made orthogonal by Löwdin's method, and our own script averages over energy, so counts and shares are approximate.", "A shell's centre is the mean energy of the middle 80% of its filled states, over all its element's atoms, and its marks are the means around their 10% and 90% points. Its count includes its share of the bonds, so a formally empty shell has one too.", "What a shell has below the lowest energy that is counted, as in the 2s bands of N, O and F, is left out, so its count can be short.", "Energies are from the valence-band top, and states are counted down to −12 eV, or −17 for In 5s. A shell may have gaps between its marks, so its centre is a mean and needn't be a level. Weight in a distant band can pull a mark far out, and the centre too.", "The shares of the highest filled and the lowest empty state are means over any states that are degenerate with them. Those within 0.3 eV can differ, since a flatter band nearby can outweigh that state.", "The rest of the states lies in shells that aren't named, such as most elements' outer s, or in no orbital, as between the atoms. Most metals' empty p shells aren't projected on, so their neighbours' counts and shares take in part of that weight.", "The empty d shell of Ca is projected on for the shares, and not for the counts.", "The d shell of Ca is wide enough to take in part of the neighbours' states, so its weight in the filled states can be too high.", "These states are calculated without spin–orbit coupling, which would split In 5p and Ir 5d.", "The remaining notes are on the crystal's structure and ground state.", "The magnetic orders were compared without spin–orbit coupling, which is strong on Ir, and can change which is lowest.", "r²SCAN can choose the wrong magnetic order, or give one to a crystal that really has none."], "caution": "The crystal's structure or ground state is in some doubt; see the notes after the results.", "structure": {"cell": {"a": 5.457, "b": 5.712, "c": 9.507, "beta": 124.29}, "sites": [["Ca", "4e", 0.2641, 0.0592, 0.7499], ["In", "2a", 0, 0, 0], ["Ir", "2d", 0.5, 0, 0.5], ["O", "4e", 0.1519, 0.0471, 0.2603], ["O", "4e", 0.2625, 0.6846, 0.0497], ["O", "4e", 0.3773, 0.2098, 0.0622]], "relaxed_in": "r²SCAN", "starting_structure": "a calculated one from the Alexandria database"}, "values": {"filled_shells": {"In 5s": {"electrons_per_atom": 0.5, "centre_eV": -6.64, "lower_mark_eV": -8.0, "upper_mark_eV": -2.5}, "In 5p": {"electrons_per_atom": 0.7, "centre_eV": -4.9, "lower_mark_eV": -7.0, "upper_mark_eV": -2.2}, "Ir 5d": {"electrons_per_atom": 6.3, "centre_eV": -4.55, "lower_mark_eV": -7.0, "upper_mark_eV": -0.5}, "O 2p": {"electrons_per_atom": 5.1, "centre_eV": -3.57, "lower_mark_eV": -6.5, "upper_mark_eV": -1.7}}, "shares_within_0.3_eV_of_the_valence_band_top_percent": {"Ir 5d": 50, "O 2p": 43, "Ca 3d": 2, "In 5p": 1, "In 5s": 1, "the rest": 2}, "shares_within_0.3_eV_of_the_conduction_band_bottom_percent": {"Ir 5d": 56, "O 2p": 38, "Ca 3d": 2, "In 5p": 1, "In 5s": 1, "the rest": 3}, "shares_of_the_highest_filled_state_percent": {"Ir 5d": 49, "O 2p": 47, "Ca 3d": 1, "the rest": 2}, "shares_of_the_lowest_empty_state_percent": {"Ir 5d": 58, "O 2p": 33, "In 5p": 3, "Ca 3d": 1, "the rest": 4}}, "ground_state": {"method": "r²SCAN", "program": "our DFT code", "energy_above_hull_meV_per_atom": 36, "magnetic_order": "antiferromagnetic"}, "notes_on_the_results": {"notes": ["The remaining notes are on the crystal's structure and ground state.", "The ground state's band edges weren't searched for again with spin–orbit coupling, so its gap with that may be too wide.", "Without a U, the gap in r²SCAN of a compound with moments on an open d shell can be several times too narrow.", "By the formula's charges, its Ir has four 5d electrons, and in an octahedron spin–orbit coupling usually leaves such an ion with no moment (J = 0). So the real crystal may well have no moments on Ir, and no order of them. In our tests K₂OsBr₆ and Ba₂YIrO₆ kept their moments even with the coupling, though both are really non-magnetic (Warzanowski et al., doi:10.1103/PhysRevB.108.125120, 2023; and Hammerath et al., arXiv:1707.06027, 2017)."]}, "run_times": {"this_property": ["Our DFT code, r²SCAN single point with density of states, 2 runs (40 atoms, 4×4×4 k-mesh, 7×7×7 k-mesh for the density of states, spin-polarised): 11 min each on 16 vCPUs (AMD EPYC).", "Of these, the runs added for the analysis of the shells (methods run: r²SCAN) used 2.9 vCPU-hours.", "Of these, the runs added for the analysis of the band edges (methods run: r²SCAN) used 2.8 vCPU-hours.", "A calculation may also rest on runs that weren't added for it."]}}